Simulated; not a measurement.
{"formula": "UBr2F", "space_group": "R3m", "property": "Bader charges", "method": {"name": "r²SCAN+rVV10, with Bader's analysis of the density", "program": "our DFT code", "known_error": "In our tests on over 100 crystals, our DFT code's and VASP's mean charges of an element differed by 0.01 e in the median, and by about 0.3 e at most, in perchlorates, where our DFT code's match a calculation with all the electrons."}, "notes": ["A Bader charge is not an oxidation state: in a salt it's usually smaller, and in an alloy it also counts how the atoms share the space.", "Our own script averages the atoms' charges, and gives any maximum of the density on a bond between two like atoms of a non-metal or metalloid to those atoms.", "The values leave out spin–orbit coupling.", "The remaining notes are on the crystal's structure and ground state.", "A partly filled 5f shell has several states in r²SCAN, and a calculation can end in one that is up to 0.1 eV per atom above the lowest, with another gap and another ranking of the magnetic orders.", "The ground state's moments on uranium are the spins alone, without the orbital moments that spin–orbit coupling brings. The real moments on uranium, and their order, may be quite different, or they may vanish.", "r²SCAN puts the filled 5f levels of uranium too high and the empty ones too low, so the real gap may be much wider than r²SCAN's, as it was by 1.5 to 2 eV in our tests of three dioxides.", "With spin–orbit coupling a gap in r²SCAN+rVV10 is usually too narrow, so it needn't be nearer the real one than the gap without.", "r²SCAN+rVV10 can choose the wrong magnetic order, or give one to a crystal that really has none."], "caution": "The crystal's structure or ground state is in some doubt; see the notes after the results.", "structure": {"cell": {"a": 4.177, "c": 20.87}, "sites": [["U", "3a", 0, 0, 0], ["Br", "3a", 0, 0, 0.2401], ["Br", "3a", 0, 0, 0.4265], ["F", "3a", 0, 0, 0.6666]], "relaxed_in": "r²SCAN+rVV10", "starting_structure": "a calculated one from the Alexandria database"}, "values": {"mean_charges_e": {"U": 2.16, "Br": -0.67, "F": -0.82}, "mean_basin_volumes_Å3": {"U": 20.2, "Br": 36.4, "F": 11.5}}, "ground_state": {"method": "r²SCAN+rVV10", "program": "our DFT code", "energy_above_hull_meV_per_atom": 0, "magnetic_order": "ferromagnetic", "kind_of_order_is_decided_in_this_method": false}, "notes_on_the_results": {"notes": ["The remaining notes are on the crystal's structure and ground state.", "The magnetic order is undecided, since the lowest states are too close to rank with confidence.", "The gap depends on the order: in r²SCAN+rVV10 and on the same k-points, another state, with opposed spins and no net moment, has a gap that is 0.31 eV wider.", "A distortion to a lower symmetry shifts atoms by up to 0.02 Å, which is averaged out in the structure that is given."]}, "run_times": {"this_property": ["Our DFT code, r²SCAN+rVV10 single point with Bader charges (16 atoms, 128 k-points, spin-polarised): 22 min on 16 vCPUs (Intel Xeon)."]}}